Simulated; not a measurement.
{"formula": "Rb3Ho2YSe6", "space_group": "C2/m", "property": "relaxed structure and formation energy", "method": {"name": "r²SCAN+rVV10", "program": "our DFT code"}, "notes": ["A learned potential took the relaxation's first steps, and DFT finished it. No distortion of lower symmetry was looked for, except any that an order of spins or orbitals brings, so the crystal may be unstable against one.", "The hull is built from a list of measured and predicted phases of these elements, in the same method. Most of those were relaxed by a learned potential and then loosely by DFT, which in a few left the potential's cell as it was.", "A label such as Rb1 counts that element's sites, in the structure's order.", "The formation energy is relative to bcc Rb, hcp Ho (taken without spin, though weak 5d moments would lower that metal by about 20 meV per atom in r²SCAN with 4f frozen), hcp Y (ferromagnetic in r²SCAN+rVV10, unlike the real metal; the moments lower that metal by about 40 meV per Y atom) and trigonal Se.", "Our list of phases has no other structure of this formula, so none was compared.", "Ho is calculated as trivalent, with its 4f electrons held in the core, so their moment and levels are left out. Its PAW file is pslibrary's, regenerated with an added f projector that was set by agreement with VASP.", "Holding 4f in the core leaves false steps in formation energy from one lanthanide to the next. The energy above the hull mostly cancels these steps. A frozen 4f shell overstates the lanthanides' contraction. In our r²SCAN tests against measured cells, insulators' volumes were typically 2% too large with Pr or Nd and 1 to 2% too small with Dy to Tm, against 0.5% too large with Y, La or Lu.", "The gap in r²SCAN+rVV10 is usually too narrow, but the 4f levels that are left out, above all Pr's and Tb's, can really lie inside a wide gap, and make the real one narrower still."], "values": {"formation_energy_eV_per_atom": -2.039, "energy_above_hull_meV_per_atom": 0, "band_gap_eV": 2.26, "gap_is_direct": false, "least_direct_gap_eV": 2.75, "density_g_per_cm3": 5.33, "volume_Å3_per_atom": 29.85, "magnetic_order_without_4f_moments": "none", "dimensions_of_bonding": 3, "is_polar": false, "nearest_neighbours_Å": {"Ho–Se": 2.86, "Y–Se": 2.88, "Rb–Se": 3.39}, "neighbours": {"Rb1": "6 Se (2 at 3.39 and 4 at 3.40 Å) [RbSe₆ octahedron, angles 76 to 104°]", "Rb2": "6 Se (2 at 3.39 and 4 at 3.40 Å) [RbSe₆ octahedron, angles 76 to 104°]", "Ho": "6 Se at 2.86 Å [HoSe₆ octahedron, angles 86 to 93°]", "Y": "6 Se at 2.88 Å [YSe₆ octahedron, angles 86 to 94°]", "Se1": "2 Ho at 2.86 Å, 1 Y at 2.88 Å and 3 Rb (1 at 3.39 and 2 at 3.40 Å)", "Se2": "2 Ho at 2.86 Å, 1 Y at 2.88 Å and 3 Rb (1 at 3.39 and 2 at 3.40 Å)"}, "lowest_mixture_of_other_formulas": [{"formula": "RbHoSe2", "space_group": "R-3m", "share_of_atoms": 0.667, "formation_energy_eV_per_atom": -2.038, "structure_is_from": "the Materials Project"}, {"formula": "RbYSe2", "space_group": "R-3m", "share_of_atoms": 0.333, "formation_energy_eV_per_atom": -2.043, "structure_is_by_analogy": true}], "energy_above_that_mixture_meV_per_atom": 0}, "structure": {"cell": {"a": 7.238, "b": 12.539, "c": 8.253, "beta": 107}, "sites": [["Rb", "2a", 0, 0, 0], ["Rb", "4g", 0, 0.3337, 0], ["Ho", "4h", 0, 0.1667, 0.5], ["Y", "2d", 0, 0.5, 0.5], ["Se", "4i", 0.2305, 0, 0.6967], ["Se", "8j", 0.2332, 0.3325, 0.6969]], "relaxed_in": "r²SCAN+rVV10", "before_relaxation": {"source": "a calculated one from the Alexandria database", "space_group": "C2/m", "cell": {"a": 7.328, "b": 12.693, "c": 8.356, "beta": 107}, "sites": [["Rb", "2a", 0, 0, 0], ["Rb", "4g", 0, 0.3335, 0], ["Ho", "4h", 0, 0.1667, 0.5], ["Y", "2d", 0, 0.5, 0.5], ["Se", "4i", 0.2303, 0, 0.6952], ["Se", "8j", 0.2325, 0.3326, 0.6952]]}}, "notes_on_the_results": {"notes": ["Through its 6 Se, Ho shares edges with 3 Ho and 3 Y. Through its 6 Se, Y shares edges with 6 Ho. That count leaves out Rb.", "No moments survive from a start with parallel spins.", "The band gap is indirect, from Γ to the zone-boundary point k = (0, 1, 0). The least direct gap lies at a point near k = (0, 0.89, 0). Here k is in the reciprocal axes of the conventional cell."], "on_the_method": {"known_error": "On compounds with a large volume per atom in our tests, it missed measured formation enthalpies by 0.06 eV per atom and volumes by 1.7% on average. Its competing phases and elements may have used any of our builds. Put on one zero, their energies agreed within 0.13 meV per atom in nine of ten, but about one magnetic run in fifty ended in another state."}}, "run_times": {"relaxation_and_ground_state": ["The learned potential PET-OMat, first guess at the structure, which DFT may not use (12 atoms): 13 s on 4 vCPUs (AMD EPYC).", "Our DFT code, r²SCAN+rVV10 single point (12 atoms, 24 k-points, spin-polarised): 30 s on 4 vCPUs (Intel Xeon).", "Our DFT code, r²SCAN+rVV10 single point (12 atoms, 108 k-points): 14 s on 16 vCPUs (Intel Xeon).", "Our DFT code, r²SCAN+rVV10 relaxation (12 atoms, 24 k-points, 5 steps): 11 s on 16 vCPUs (Intel Xeon).", "Our DFT code, r²SCAN+rVV10 single point with band energies, 3 runs (12 atoms, 30 k-points): from 7 s (bands at 52 k-points) to 18 s (bands at 61 k-points) on 16 vCPUs (Intel Xeon), summing to 38 s.", "Together these used 20 vCPU-minutes."]}}